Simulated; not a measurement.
{"material": "amorphous Ge₂₃As₂₀In₆S₅₁", "nominal_atomic_percent": {"As": 20.0, "Ge": 23.0, "In": 6.0, "S": 51.0}, "how_its_cells_were_made": "A learned potential (a NEP) cooled 6 melts of about 100 atoms (starting temperature 1200 K) at 0.7 K/ps, under 0.3 GPa, and another, PET-MAD, annealed them. VASP, in r²SCAN+rVV10 without spin, then relaxed each glass's atoms and volume at 0 K. The melts were cooled under a load, which was chosen to bring six trial glasses near their measured densities. So fast a quench leaves more disorder than a real glass has, and the composition may really crystallise or unmix.", "cells": 6, "density": {"method": "The volume that VASP's r²SCAN+rVV10 gave after the learned potential's quench.", "known_error": "It was about 4% under the measured density in 32 chalcogenide glasses and films.", "g_per_cm3": 3.58}, "thermal_conductivity": {"method": "Calculated by the harmonic theory of Allen and Feldman, in r²SCAN+rVV10 without spin, by our plane-wave PAW DFT code. That relaxed each cell's atoms again at its volume, to 0.003 eV/Å, and found its force constants by perturbation theory, at 300 eV and Γ. They were interpolated to 4×4×4 wavevectors, with the long-ranged forces of the Born charges. A mode's diffusivity sums its couplings to the others by the heat flux, and we gave that sum's delta function a Gaussian's standard deviation of 0.56 to 0.58 meV, which is four spacings of the lower half of the modes. The modes have Bose–Einstein statistics, and the structure is frozen at every temperature. Anharmonicity, the long free paths of sound waves, any electrons' heat and a film's interfaces are left out.", "known_error": "It usually reads low, and it failed its check on changes. For about 35 chalcogenide glasses and films at room temperature, it gave a median of about 0.75 of the measured value, and 0.6 to 1.15 for eight in ten. Most bulk selenides read about 0.7, as did Ge₂Sb₂Te₅, the best-measured film, while one laboratory's films and two Te-rich glasses mostly read high. It followed the changes among bulk Ge–Ga–Se glasses, but among like tellurides it did worse than assuming none. Other temperatures are unchecked, and many such glasses soften or crystallise below 600 K.", "numerical_tests": "In tests on about ten chalcogenide cells, another k-point moved the value at 300 K by up to 4%, and the recommended 500 eV by about 1% at most. Leaving out the Born charges' forces lowered it by 2 to 6%. VASP's force constants, with our own sum, gave 7% more in one cell. Twice the atoms moved GeSe₂'s by −1 ± 3%.", "at_300_k_w_per_m_k": 0.202, "its_standard_error_over_the_cells": 0.005, "by_cell_at_300_k_w_per_m_k": {"1": 0.222, "2": 0.196, "3": 0.185, "4": 0.195, "5": 0.208, "6": 0.204}, "thermal_diffusivity_at_300_k_mm2_per_s": 0.136, "by_temperature_w_per_m_k": {"100 K": 0.167, "150 K": 0.184, "200 K": 0.193, "250 K": 0.199, "300 K": 0.202, "400 K": 0.205, "500 K": 0.207, "600 K": 0.207}}, "minimum_thermal_conductivity": {"method": "Cahill and Pohl's formula, for comparison, with the speeds of sound from Voigt's averages of VASP's r²SCAN+rVV10 elastic constants. For those a learned potential proposed how the ions follow a strain.", "known_error": "It reads high. For about 35 chalcogenides, the value at 300 K was a median 1.3 times the measured one, and 1.1 to 2.1 for eight in ten. Such cells' Young's moduli average about 14% under the measured ones, so the speeds are probably a little low.", "longitudinal_and_transverse_speeds_km_per_s": [3.0, 1.65], "at_300_k_w_per_m_k": 0.39, "at_high_temperature_w_per_m_k": 0.4}, "thermodynamics": {"method": "Our harmonic sums over the same r²SCAN+rVV10 modes of our DFT code, at constant volume.", "known_error": "They weren't checked against measurements. They leave out anharmonicity, expansion, the glass transition and the configurational entropy.", "heat_capacity_j_per_g_k": {"100 K": 0.254, "150 K": 0.328, "200 K": 0.371, "250 K": 0.396, "300 K": 0.412, "400 K": 0.429, "500 K": 0.438, "600 K": 0.443}, "vibrational_entropy_at_300_k_j_per_k_and_mole_of_atoms": 33.3, "zero_point_energy_mev_per_atom": 37.2}, "vibrations": {"method": "Our sums over the same harmonic r²SCAN+rVV10 modes and Allen–Feldman diffusivities of our DFT code, with the cells pooled. A participation ratio is 1 where all atoms share a mode's energy equally.", "known_error": "They weren't checked against measurements. In four cells of various glasses, VASP's wavenumbers agreed within about 5 cm⁻¹ (root mean square). So small a cell describes the lowest band poorly, and overstates a localised mode's participation ratio.", "columns": ["per cent of the modes", "their mean diffusivity in mm²/s", "per cent of the conductivity at 300 K", "their mean participation ratio at Γ", "per cent of the infrared intensity at Γ, by the Born charges of every cell"], "by_wavenumber_per_cm": {"0 to 50": [8.8, 0.417, 29.5, 0.37, 0.8], "50 to 100": [18.1, 0.239, 34.6, 0.42, 3.3], "100 to 150": [17.6, 0.136, 18.8, 0.39, 6.6], "150 to 200": [10.8, 0.066, 5.5, 0.24, 5.7], "200 to 250": [9.3, 0.025, 1.7, 0.11, 6.4], "250 to 300": [7.4, 0.035, 1.8, 0.09, 17.2], "300 to 350": [11.1, 0.043, 3.2, 0.12, 26.6], "350 to 400": [12.0, 0.055, 4.1, 0.15, 24.3], "400 to 450": [4.8, 0.03, 0.8, 0.09, 8.9]}}, "dielectric_response": {"method": "Perturbation theory in r²SCAN+rVV10 by our DFT code, on one shifted k-point, with the ions' part from the harmonic modes at Γ. One soft mode can dominate that part in a cell, so these are medians over every cell.", "known_error": "These weren't checked against measurements, and defect levels in a quenched cell's gap can inflate them. In 99 chalcogenide cells the electronic constant was a median 6% above that of a method in VASP, and the static one 9%. In cells 1 and 6, the program warned that the k-points may be too few for this response.", "electronic_dielectric_constant": 7.17, "static_dielectric_constant": 12.1, "mean_born_charges_e": {"As": 0.52, "Ge": 2.43, "In": 2.96, "S": -1.68}}, "run_times": ["r²SCAN+rVV10 relaxation, perturbation theory with a field and Allen–Feldman sums in our DFT code, 6 runs (100 atoms): 555 to 680 s each on 16 vCPUs (AMD EPYC)."]}